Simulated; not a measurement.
{"step": "HCO* → CH* + O*", "face": "θ-CuAl₂(001)", "about": "Part of a network of reactions for the thermal atomic layer deposition of CuAl2 on itself. The slab was cut from the crystal at rev-vdW-DF2's lattice (a = 6.044, c = 4.870 Å), and is 7.1 Å thick, with its lowest 55% of atoms held and Al outermost. In rev-vdW-DF2 it had the lowest surface energy of 29 endings of 9 low-index faces that aren't polar, each in its smallest cell, at chemical potentials midway between those of the film's equilibria with its two neighbouring solids. In rev-vdW-DF2's tests of this slab with Cl, CO and an adatom, a finer k-mesh than the energies' moved an energy of adsorption by up to 0.07 eV (5.8%), a wider cell (where the site was the same) by 0.02 eV (1.8%), and more held layers by 0.10 eV (8.0%), where the percentages are of those energies' mean size. The film is taken to be this form of the crystal, though it may grow in another, or be amorphous.", "method": "Plane-wave PAW DFT in our DFT code. rev-vdW-DF2 made the structures and vibrations, from starts that learned potentials proposed, and r²SCAN+rVV10, optB88-vdW and RPBE are single points on those structures. optB88-vdW is close kin to rev-vdW-DF2, so their agreement shows little, and RPBE has no dispersion, so it binds large fragments too weakly. A star marks what is adsorbed. Each fragment is alone in its cell on a clean face, where a film that grows is crowded and rough. Energies are electronic, with no zero-point energy unless they say so. The slab is Al64Cu24, with its lowest 48 atoms held, in a cell of 1.46 nm² by 22.5 Å, with a dipole correction. Its k-mesh is 3×3 for structures and 3×3 for energies, which are extrapolated from a Gaussian smearing of 0.2 eV. Each energy had a search for lower electronic states. rev-vdW-DF2's also tested for a magnet, and the other methods have spin only where it found one. Wavenumbers are with the slab held still, so by the reduced mass the stretch of a bond to one of its atoms is too low, by up to about half where that atom is much the lighter. Reactants and products are each at their lowest found, and apart, from runs that aren't among those timed here. Atoms count as bonded within 1.22 times the sum of their covalent radii plus 0.1 Å, and hollows of different stacking aren't told apart.", "search": "The learned potential PET-MAD began 18 scans and 40 guesses with the bonds half made, and refined the lowest, which it also tried at 24 other places. Another learned potential climbed from 32 copies of the lowest tops. DFT tried 4 of the lowest paths, and a lower one may exist. Moves between sites and conformers are taken to be faster than the step. One calculator jumped between all these structures, which is the likely cause of any warning on its trajectory's energy.", "known_errors": ["Against 15 barriers of small molecules on Ru, Rh, Ir and NiAl, derived from measurements (three are those of functionals that match molecular beams, one of them RPBE), the mean absolute error was 0.41 eV (46% of the mean size) in rev-vdW-DF2, 0.50 (55%) in r²SCAN+rVV10, 0.35 (39%) in optB88-vdW and 0.16 (18%) in RPBE. On average rev-vdW-DF2 put the 7 from the gas 0.56 eV (77%) too low, the 5 splittings on the surface 0.29 eV (31%) too low and the 3 recombinations 0.28 eV (22%) too high. In rev-vdW-DF2, 29 differences between them of over 0.2 eV (0.87 on average) were 58% off, and 86% had the right sign. So rev-vdW-DF2 missed our pass mark (0.2 eV and 25%, with differences under 50% off and 85% right in sign). RPBE met it. Trends between faces are barely tested. No measured case had a halogen, a precursor or a large ligand, or was on Mo or a silicide.", "A random 162 steps were searched again on PET-MAD alone, about three times as hard and from another seed. In rev-vdW-DF2 its top was over 0.1 eV lower (about 14% of a typical barrier) in 24, and that much higher in 11. Only 10 of the lower ones were converged saddles that lead to the products, and those were at most 0.5 eV lower.", "As a test of the program alone, VASP made r²SCAN+rVV10 single points on the same structures for 1099 steps of smaller fragments without spin. Its barriers differed from our DFT code's by a mean 0.004 eV (0.6% of their mean size), and by at most 0.03."], "outcome": "The top is a saddle that was converged on DFT's forces, with a negative curvature along its mode. DFT relaxations from its two sides gave the structures before and after it. Those could stop at 0.05 eV/Å, so either may be a shelf and no true minimum.", "top_above_the_reactants_eV": {"rev-vdW-DF2": 0.63, "r²SCAN+rVV10": 0.72, "optB88-vdW": 0.53, "RPBE": 0.68, "range": "0.19 eV, 30% of their mean size (0.19 eV without RPBE)"}, "reaction_energy_eV": {"rev-vdW-DF2": -1.94, "r²SCAN+rVV10": -2.12, "optB88-vdW": -2.05, "RPBE": -1.88, "range": "0.24 eV, 12% of their mean size (0.18 eV without RPBE)", "signs": "agree"}, "rates": {"about": "By transition-state theory, at kT/h over the highest in free energy of the top and the two sides, with no tunnelling, diffusion or count of equivalent paths. Where two fragments meet, a constant is per site, and is to be multiplied by both coverages. The adsorbate's atoms vibrate harmonically on a rigid slab, with imaginary modes and those under 50 cm⁻¹ raised to that, which understates the entropy of what is loosely bound.", "°C": [200, 300, 400], "forward": {"rev-vdW-DF2_zero_point_change_to_the_top_eV": -0.06, "rev-vdW-DF2_prefactor_over_the_top_at_300_°C_per_s": "9.8e+12", "log10_rate_constant_per_s": {"rev-vdW-DF2": [6.8, 8.0, 8.8], "r²SCAN+rVV10": [6.0, 7.2, 8.1], "optB88-vdW": [8.0, 8.9, 9.6], "RPBE": [6.3, 7.5, 8.4], "range": [2.0, 1.7, 1.5], "range_without_RPBE": [2.0, 1.7, 1.5]}}, "backward": {"rev-vdW-DF2_zero_point_change_to_the_top_eV": -0.02, "rev-vdW-DF2_prefactor_over_the_top_at_300_°C_per_s": "1.3e+13", "log10_rate_constant_per_s": {"rev-vdW-DF2": [-14.1, -9.3, -5.9], "r²SCAN+rVV10": [-16.9, -11.6, -7.9], "optB88-vdW": [-14.1, -9.3, -5.9], "RPBE": [-13.9, -9.2, -5.8], "range": [3.0, 2.4, 2.1], "range_without_RPBE": [2.8, 2.3, 2.0]}}}, "in_rev-vdW-DF2": {"apart": {"HCO*": "C to 2 Al; O to 1 Al", "CH*": "C to 3 Al", "O*": "O to 3 Al"}, "along_the_path": {"before": {"eV_against_the_top_on_the_structures_mesh": -0.44, "parting_C1–O3_Å": 1.51, "bonded": "C to 2 Al; O to 2 Al"}, "top": {"eV_against_the_top_on_the_structures_mesh": 0.0, "parting_C1–O3_Å": 1.99, "bonded": "C to 3 Al; O to 2 Al"}, "after": {"eV_against_the_top_on_the_structures_mesh": -1.58, "parting_C1–O3_Å": 3.05, "bonded": "C to 3 Al; O to 2 Al and 1 Cu"}}, "at_the_top": {"bonds_to_the_slab_Å": {"C1–Al(s)": [1.97, 2.04, 2.52], "O3–Al(s)": [1.78, 1.85]}, "own_bonds_Å": {"C1–H2": 1.1}, "bader_charge_e": -2.72, "bader_charges_e": {"C1": -1.32, "H2": 0.06, "O3": -1.46}, "work_function_eV": {"clean": 4.06, "with_it": 4.11}, "largest_move_of_a_slab_atom_Å": 0.7, "wavenumbers_cm-1": "413i 166 371 422 503 529 743 841 3026", "structure_Å": "C1 0.00 0.00 1.43; H2 0.02 0.02 2.52; O3 0.39 -1.95 1.34; Al(s) -1.51 0.87 0.36; Al(s) -0.98 -1.98 0.21; Al(s) 1.48 0.59 0.28; Al(s) 1.80 -2.61 0.35"}}, "run_times": ["a search for a fragment's poses with the learned potential PET-MAD (91 atoms): 196 s on 16 vCPUs (AMD EPYC).", "a search for a step's saddles with the learned potential PET-MAD (91 atoms): 907 s on 16 vCPUs (AMD EPYC).", "rev-vdW-DF2 search for a saddle and its ends in our DFT code, with the learned potential PET-MAD choosing the steps, 2 runs (91 atoms): 527 to 1,518 s each on 16 vCPUs (AMD EPYC).", "rev-vdW-DF2 relaxation of a slab in our DFT code (88 atoms): 45 s on 16 vCPUs (AMD EPYC).", "rev-vdW-DF2 single point on a slab in our DFT code, with a search for lower electronic states, 3 runs (88 to 91 atoms): 23 to 283 s each on 16 vCPUs (AMD EPYC).", "r²SCAN+rVV10 single point on a slab in our DFT code, with a search for lower electronic states, 2 runs (88 to 91 atoms): 96 to 148 s each on 16 vCPUs (AMD EPYC).", "optB88-vdW single point on a slab in our DFT code, with a search for lower electronic states, 2 runs (88 to 91 atoms): 29 to 58 s each on 16 vCPUs (AMD EPYC).", "RPBE single point on a slab in our DFT code, with a search for lower electronic states, 2 runs (88 to 91 atoms): 28 to 50 s each on 16 vCPUs (AMD EPYC).", "searches for saddles and their ends with a learned potential, and not DFT (91 atoms): 25 s on one shared H100.", "rev-vdW-DF2 force constants of an adsorbate by finite differences in our DFT code (91 atoms): 474 s on 16 vCPUs (AMD EPYC)."]}